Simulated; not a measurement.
{"formula": "GdAu2", "space_group": "I4/mmm", "property": "electric field gradients and quadrupole couplings", "method": {"name": "r²SCAN", "program": "dft", "known_error": "These runs use the DFT code's usual PAW data, as the ground state did."}, "notes": ["The gradients are for atoms at rest. Vzz is the tensor's principal value of largest size. A coupling is the size of eQVzz/h, for the isotope's tabulated quadrupole moment Q (Stone, IAEA, INDC(NDS)-0833, 2021).", "Spin–orbit coupling is left out, which can move the gradients at and beside Gd and Au. In our tests it moved some heavy elements' by next to nothing, and Bi's in Bi₂Se₃ by over half.", "The gradient at Gd is less sure than the known error says: in our tests on three metals, Gd's was 0.4 to 1.6 times the measured one.", "The gradients are those of the magnetic state, whose order, uneven filling of the orbitals or slight distortion can give a site a gradient or an asymmetry that the structure's symmetry forbids. Where it makes a site's atoms differ, the largest is given. An NQR line leaves out the hyperfine field of that order, which would split it.", "The remaining notes are on the crystal's structure and ground state.", "r²SCAN can choose the wrong magnetic order in a metal."], "caution": "Some of these results are doubtful; see the notes after them.", "values": {"sites": {"Gd": {"Vzz_1e21_V_per_m2": -2.29, "asymmetry": 0.18, "isotope": "155Gd", "quadrupole_coupling_size_MHz": 70.3, "highest_NQR_line_MHz": 35.3}, "Au": {"Vzz_1e21_V_per_m2": -9.45, "asymmetry": 0.08, "Vzz_axis": "along c (along its bonds to Au and Gd)", "isotope": "197Au", "quadrupole_coupling_size_MHz": 125, "highest_NQR_line_MHz": 62.6}}}, "structure": {"cell": {"a": 3.763, "c": 9.075}, "sites": [["Gd", "2a", 0, 0, 0], ["Au", "4e", 0, 0, 0.3343]], "relaxed_in": "r²SCAN", "starting_structure": "a calculated one from the Materials Project"}, "ground_state": {"method": "r²SCAN", "program": "dft", "energy_above_hull_meV_per_atom": 0, "magnetic_order": "antiferromagnetic"}, "notes_on_the_results": {"notes": ["By Löwdin's projections in the DFT code, Au's d orbitals hold 9.63 electrons, and dxy + dx²−y² − (dxz + dyz)/2 − dz² is +0.02, with z along the axis of Vzz. These counts move charge from anions to cations, so they compare only between sites with like neighbours, and to about 0.03 electron. A positive imbalance makes Vzz more positive, but uneven p orbitals, which aren't counted, often outweigh it.", "The gradient at Au is less sure than the known error says. Those of linear gold(I) were 11 to 38% too small, and those of square-planar gold(III) up to 1.9 mm/s off, most of all where the measured one is near zero.", "At Gd, a coarser mesh of k-points may change the gradient by up to a quarter, or by 0.04 × 10²¹ V/m² where it is small.", "The remaining notes are on the crystal's structure and ground state.", "Learned potentials relaxed some other structures of this formula and put them higher, and DFT didn't calculate them, so one may still be lower."]}, "run_times": {"this_property": ["r²SCAN single point with electric field gradients (6 atoms, 3,328 k-points, spin-polarised): 44 s on 16 vCPUs (Intel Xeon).", "r²SCAN single point with electric field gradients on a coarser k-mesh as a check (6 atoms, 1,440 k-points, spin-polarised): 55 s on 16 vCPUs (Intel Xeon).", "r²SCAN single point (6 atoms, 1,944 k-points, spin-polarised): 40 s on 16 vCPUs (AMD EPYC).", "Together these used 37 vCPU-minutes."]}}